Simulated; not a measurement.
{"formula": "RbNaAg2Se2", "space_group": "P-3m1", "property": "effective masses", "method": {"name": "r²SCAN+rVV10 without spin–orbit coupling or phonons, as the bare bands' conductivity masses, averaged over each edge's carriers at 300 K", "program": "The DFT code and BoltzTraP2 26.3.1"}, "notes": ["A carrier's mass is the harmonic mean over directions.", "The distance to the next band is the least at one k-point, among the states within 0.1 eV of the edge.", "Spin–orbit coupling splits a degenerate valence top, and can make the holes' density-of-states mass lighter.", "The remaining notes are on the crystal's structure and ground state.", "r²SCAN+rVV10 puts Cu's and Ag's filled d levels too high, so such a compound's gap is typically 0.6 to 1.1 eV too narrow, and can close."], "caution": "Some of these results are doubtful; see the notes after them.", "structure": {"cell": {"a": 4.544, "c": 8.319}, "sites": [["Rb", "1a", 0, 0, 0], ["Na", "1b", 0, 0, 0.5], ["Ag", "2d", "1/3", "2/3", 0.3127], ["Se", "2d", "1/3", "2/3", 0.7159]], "relaxed_in": "r²SCAN+rVV10", "starting_structure": "a calculated one from the Alexandria database"}, "values": {"electron_mass_mₑ": 0.1, "electron_masses_by_direction_mₑ": {"in the ab plane": 0.077, "along c": 0.29}, "electron_density_of_states_mass_mₑ": 0.11, "effective_density_of_conduction_states_at_300_K_per_cm3": 9.3e+17, "conduction_bottom_at": "Γ", "distance_to_the_next_conduction_band_eV": 0.93, "hole_mass_mₑ": 0.45, "hole_masses_by_direction_mₑ": {"in the ab plane": 0.31, "along c": 4.8}, "hole_density_of_states_mass_mₑ": 1.1, "effective_density_of_valence_states_at_300_K_per_cm3": 2.9e+19, "valence_top_at": "Γ", "distance_to_the_next_valence_band_eV": 0.0}, "ground_state": {"method": "r²SCAN+rVV10", "program": "dft", "energy_above_hull_meV_per_atom": 21, "magnetic_order": "none"}, "notes_on_the_results": {"notes": ["Two bands meet at the valence top, to within 5 meV.", "The gap of these bands, 0.52 eV, is well under HSE06's with spin–orbit coupling, 0.99, so a light band's mass is probably too light."], "on_the_method": {"known_error": "These bands' gap is far from HSE06's, which our tests don't cover, and a light band's mass can then be off by a factor of two or more."}}, "run_times": {"this_property": ["r²SCAN+rVV10 single point with band energies, 4 runs (6 atoms, 196 k-points): from 11 s (bands at 50 k-points) to 14 s (bands at 148 k-points) on 4 vCPUs (Intel Xeon), summing to 50 s.", "r²SCAN+rVV10 single point with band energies, 2 runs (6 atoms, 196 k-points, bands at 320 k-points): 4 to 9 s each on 16 vCPUs.", "BoltzTraP2, band interpolation and Boltzmann transport (6 atoms, 5 bands, 359 irreducible k-points): 23 s on 4 vCPUs (AMD EPYC).", "Together these used 8.3 vCPU-minutes."]}}